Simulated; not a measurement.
{"formula": "Y2ScRu3", "space_group": "Cmmm", "property": "plasma frequency and Fermi velocity", "method": {"name": "r²SCAN", "program": "The DFT code and BoltzTraP2 26.3.1", "known_error": "In our tests on 28 metals, its plasma frequencies missed the measured ones by 13% in the median and were mostly too high, most of all in the magnets Fe and FeSn, at 1.7 and 2.6 times the measured."}, "notes": ["BoltzTraP2 interpolated the bands from 2800 irreducible k-points. The sums over the Fermi surface are at 300 K, without spin–orbit coupling. The plasma frequency is Drude's, unscreened. All electrons are taken to have one mean free path λ, which isn't calculated. Correlations that make electrons heavier are left out."], "structure": {"cell": {"a": 4.701, "b": 14.117, "c": 6.663}, "sites": [["Y", "2a", 0, 0, 0], ["Y", "2d", 0, 0, 0.5], ["Y", "4i", 0, 0.3334, 0], ["Sc", "4j", 0, 0.3304, 0.5], ["Ru", "4l", 0, 0.5, 0.258], ["Ru", "8n", 0, 0.1701, 0.2613]], "relaxed_in": "r²SCAN", "starting_structure": "a calculated one from the Alexandria database"}, "values": {"plasma_frequency_eV": 6.21, "rms_fermi_velocity_1e5_m_per_s": 6.43, "resistivity_times_mean_free_path_1e-16_ohm_m2": 8.79, "lowest_plasma_frequency_eV": 6.0, "highest_plasma_frequency_eV": 6.43, "resistivity_times_mean_free_path_along_best_axis_1e-16_ohm_m2": 8.19, "resistivity_times_mean_free_path_along_worst_axis_1e-16_ohm_m2": 9.3}, "ground_state": {"method": "r²SCAN", "program": "dft", "energy_above_hull_meV_per_atom": 49, "magnetic_order": "none"}, "notes_on_the_results": {"notes": ["The plasma frequency is 6.43 eV along c, 6.20 along a and 6.00 along b, with a root mean square of 6.21. On their own k-mesh, these sums have 0.66 states per eV and atom at the Fermi level.", "The resistivity times λ is 8.19 × 10⁻¹⁶ Ω m² along c, 8.95 along a and 9.30 along b, with a harmonic mean of 8.79."]}, "run_times": {"this_property": ["r²SCAN single point with band energies, 11 runs (12 atoms, 192 k-points): from 14 s (bands at 171 k-points) to 77 s (bands at 1,122 k-points) on 16 vCPUs, summing to 6.0 min.", "BoltzTraP2, band interpolation and Boltzmann transport, 5 runs (12 atoms, 10 bands): from 5 s (70 irreducible k-points) to 38 s (2,800 irreducible k-points) on 4 vCPUs (AMD EPYC), summing to 69 s.", "Together these used 1.7 vCPU-hours."]}}